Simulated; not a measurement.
{"molecule": "GeMe3(NiPr2)", "what": "The cross section and rate for the ionisation of (diisopropylamino)trimethylgermane by electrons, with its polarisability, in the gas", "formula": "C9H23GeN", "ligands": {"Me": "methyl", "NiPr2": "diisopropylamido"}, "about": "Each species is calculated as one molecule in vacuum, in its lowest form found. Molecules are chosen to fill series, and some have never been made.", "series": ["The ions of MMe3(NiPr2), in the gas", "The ions of Ge(NiPr2)X3, in the gas", "The ions of GeMe3X, in the gas"], "method": {"structure": "The lowest form found of the neutral, a singlet, from starts that the learned potential OrbMol-v2 proposed. It was relaxed in ωB97X-D3(BJ), in PySCF.", "cross_section": "The binary-encounter-Bethe (BEB) model of Kim and Rudd (Phys. Rev. A 50, 3954), a formula with no fitted constant, on the binding and kinetic energies of Hartree–Fock orbitals from PySCF 2.15.1. Those are in def2-TZVP. The level with the largest share (97%) of the orbital that ωB97X-D3(BJ)'s ion lacks is moved to ωB97M-V's vertical ionisation energy, as is any that lies above that, and the others keep Hartree–Fock's energies, which are often too deep. The rates depend strongly on those levels, so they're rougher than the peak. It's the total over all the ions that a collision gives, but leaves out excitation followed by autoionisation. Orbitals of like energies are listed together. Atoms beyond Ne have that basis uncontracted, and SBKJC core potentials, after Huo and Kim (Chem. Phys. Lett. 319, 576). Ionisation from those cores is left out.", "on_G₀W₀'s_levels": "The same sum, on ωB97X-D3(BJ)'s orbitals in that basis, with their binding energies from PySCF's G₀W₀ (density-fitted, by analytic continuation), and with no level moved. Each estimates a band of the photoelectron spectrum, without spin–orbit coupling, though beyond about 20 eV a real band often breaks up into satellites. Levels that DFT puts deeper than 40 eV only keep DFT's energies, and are marked so. A level's make-up is Löwdin's, in the free atoms' orbitals.", "dipole_and_polarisability": "ωB97M-V without its VV10 term, in PySCF, with all electrons in x2c-TZVPPall and diffuse functions. The polarisability is the electronic part alone, from the dipole in small static fields."}, "checks_against_measurements": ["On 13 measured peak cross sections of main-group molecules (etchants, CO2 and halides of Si, Ga, Ge and Sn), BEB on Hartree–Fock's levels is off by a mean of 1.54 Å² (20.6%), and it misses the limits that were set beforehand (20% in values, 50% in their differences, and 85% of those with the right sign). Its mean signed error is -9.8%, and its largest is 3.71 Å². Its differences between related molecules are 38% off, and 10 of the 11 that are clearly not zero have the right sign. On those 13, BEB on G₀W₀'s levels is off by 22.7%, and misses the limits too. On 7 more (alcohols, oxides of nitrogen and C2H2), which are too few to judge, the two are off by 12.5% and 20.6%, or 16.1% and 19.5% with a rough value for SiMe4.", "The rates, and the cross sections away from the peak, aren't checked.", "On 240 measured photoelectron bands up to 20 eV, of 50 small closed-shell molecules with no metal (matched in order), G₀W₀ is off by a mean of 0.24 eV (1.6%) and at most 1.0 eV, which passes the limit of 3% that was set beforehand. On 58 measured first bands of closed shells, many with heavy atoms, G₀W₀ is off by a mean of 0.15 eV (1.3%) and at most 0.5 eV, which passes the limit of 3% that was set beforehand. Radicals' aren't checked.", "On 16 measured polarisabilities (of hydrides, halides, three metallocenes and OsO4), ωB97M-V is off by a mean of 0.31 Å³ (3.6%), which passes the limit of 6% that was set beforehand, as do its trends. It had no case like this one, so this counts as unchecked."], "vertical_ionisation_energy_eV": {"ωB97M-V": 7.38, "PBE0-D3(BJ)": 7.15, "r²SCAN-D4": 7.04, "B2GP-PLYP-D3(BJ)": 7.34}, "Hartree–Fock_orbitals_[binding_eV,kinetic_eV,electrons]": [[8.9, 45.2, 2, "moved to the ionisation energy"], [11.2, 29.3, 4], [11.5, 34.2, 2], [12.5, 34.6, 2], [12.8, 34.0, 2], [13.4, 31.3, 4], [13.7, 31.9, 2], [14.3, 27.3, 6], [14.6, 26.4, 4], [15.1, 25.7, 8], [15.3, 24.8, 2], [15.9, 27.4, 4], [16.5, 25.5, 2], [17.3, 25.5, 2], [18.1, 27.6, 2], [20.4, 33.6, 2], [22.0, 34.9, 2], [25.0, 33.8, 8], [25.9, 31.8, 2], [26.7, 36.1, 2], [28.6, 36.0, 2], [32.3, 42.9, 2], [305.2, 435.9, 18], [422.1, 601.9, 2]], "BEB_cross_section_Å²": {"8 eV": 0.131, "10 eV": 0.571, "12 eV": 1.18, "15 eV": 3.38, "20 eV": 10.1, "30 eV": 20.1, "50 eV": 28.5, "70 eV": 30.2, "100 eV": 29.4, "200 eV": 23.1, "500 eV": 13.5, "1000 eV": 8.12}, "its_peak": {"eV": 74, "Å²": 30.3}, "BEB_rate_coefficient_for_Maxwellian_electrons_m³_per_s": {"kT = 2 eV": {"value": 8.5e-16, "with_the_methods'_highest_and_lowest_ionisation_energies": [8.5e-16, 1e-15]}, "kT = 3 eV": {"value": 5.9e-15, "with_the_methods'_highest_and_lowest_ionisation_energies": [5.9e-15, 6.4e-15]}, "kT = 5 eV": {"value": 3.7e-14, "with_the_methods'_highest_and_lowest_ionisation_energies": [3.7e-14, 3.9e-14]}, "kT = 10 eV": {"value": 2e-13, "with_the_methods'_highest_and_lowest_ionisation_energies": [2e-13, 2e-13]}}, "on_G₀W₀'s_levels": {"G₀W₀_levels_[binding_eV,kinetic_eV,electrons,make-up]": [[7.7, 46.8, 2, "68% N 2p, 23% C 2p"], [10.5, 31.6, 6, "58% C 2p"], [11.6, 35.0, 2, "53% C 2p, 36% H 1s"], [11.9, 34.6, 2, "73% C 2p, 24% H 1s"], [12.4, 32.2, 4, "55% C 2p, 32% H 1s"], [12.7, 32.6, 2, "55% C 2p, 29% H 1s"], [13.4, 28.0, 6, "59% C 2p, 38% H 1s"], [13.7, 27.1, 4, "60% C 2p, 36% H 1s"], [14.1, 26.8, 6, "62% C 2p, 32% H 1s"], [14.3, 25.0, 4, "58% C 2p, 34% H 1s"], [14.7, 27.7, 4, "62% C 2p, 24% H 1s"], [15.2, 26.3, 2, "65% C 2p, 22% H 1s"], [15.9, 25.7, 2, "58% C 2p"], [16.5, 29.1, 2, "52% C 2p"], [18.2, 33.4, 2, "30% C 2p, 24% H 1s"], [19.6, 35.6, 2, "29% C 2s, 28% H 1s"], [22.0, 34.7, 8, "50% C 2s, 36% H 1s"], [22.6, 34.8, 2, "43% C 2s, 30% H 1s"], [23.2, 33.9, 2, "41% C 2s, 24% H 1s"], [24.7, 36.9, 2, "61% C 2s, 21% H 1s"], [27.2, 43.1, 2, "35% N 2s, 34% C 2s"], [279.3, 435.5, 18, "99% C 1s", "DFT's"], [391.1, 601.4, 2, "100% N 1s", "DFT's"]], "BEB_cross_section_Å²": {"8 eV": 0.0542, "10 eV": 0.444, "12 eV": 1.36, "15 eV": 4.71, "20 eV": 12.6, "30 eV": 23.8, "50 eV": 32.5, "70 eV": 34.0, "100 eV": 32.8, "200 eV": 25.5, "500 eV": 14.7, "1000 eV": 8.87}, "its_peak": {"eV": 70, "Å²": 34.0}, "BEB_rate_coefficient_for_Maxwellian_electrons_m³_per_s": {"kT = 2 eV": 9.4e-16, "kT = 3 eV": 7.1e-15, "kT = 5 eV": 4.6e-14, "kT = 10 eV": 2.4e-13}, "agreement": "Its first level, at 7.70 eV, is 4% above ωB97M-V's vertical ionisation energy. Its peak is 12% above that on Hartree–Fock's levels, and its rate at kT = 3 eV is 21% above theirs."}, "in_ωB97M-V": {"dipole_moment_D": 0.27, "mean_polarisability_Å³": 22.3}, "atoms_in_ωB97X-D3(BJ)_Å": "Ge 0.000 0.000 0.000; C 0.405 -1.907 0.121; H 0.052 -2.291 1.090; H 1.490 -2.077 0.055; H -0.091 -2.489 -0.671; C -1.931 0.197 -0.268; H -2.224 1.255 -0.318; H -2.479 -0.276 0.562; H -2.242 -0.293 -1.204; C 0.492 0.828 1.698; H -0.095 0.348 2.497; H 1.559 0.671 1.914; H 0.283 1.906 1.724; C -0.014 0.398 -3.690; C 0.991 -0.101 -2.641; C 2.401 -0.224 -3.233; N 0.989 0.680 -1.402; C 1.306 2.105 -1.533; C 0.102 3.022 -1.286; C 2.502 2.502 -0.661; H -1.030 0.440 -3.268; H -0.033 -0.271 -4.566; H 0.245 1.406 -4.052; H 0.681 -1.121 -2.364; H 2.401 -0.882 -4.118; H 3.092 -0.640 -2.485; H 2.793 0.756 -3.552; H 1.614 2.269 -2.579; H 0.364 4.078 -1.467; H -0.735 2.755 -1.947; H -0.251 2.946 -0.245; H 2.268 2.396 0.408; H 3.365 1.857 -0.884; H 2.792 3.551 -0.840", "run_times": ["ωB97X-D3(BJ) relaxations of a neutral species, with its vibrations, and its single points in four functionals and with spin–orbit coupling, and its ions at that structure, its Hartree–Fock orbitals and its dipole in small fields, in PySCF (34 atoms): 1,971 s on 16 vCPUs (AMD EPYC).", "ωB97X-D3(BJ) single points of a neutral and its cation, with the neutral's Hartree–Fock orbitals and G0W0 levels, in PySCF (34 atoms): 475 s on 16 vCPUs (AMD EPYC)."]}